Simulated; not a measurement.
{"formula": "BaMnN2", "space_group": "Cmce", "property": "relaxed structure and formation energy", "method": {"name": "r²SCAN", "program": "dft", "known_error": "On magnetic metals in our tests, it missed measured formation enthalpies by 0.08 eV per atom and volumes by 2% on average. Its competing phases and elements may have used any of our builds. Put on one zero, their energies agreed within 0.13 meV per atom in nine of ten, but about one magnetic run in fifty ended in another state."}, "notes": ["A learned potential took the relaxation's first steps, and DFT finished it. No distortion of lower symmetry was looked for, except any that an order of spins or orbitals brings, so the crystal may be unstable against one.", "The hull is built from a list of measured and predicted phases of these elements, in the same method. Most of those were relaxed by a learned potential and then loosely by DFT, which in a few left the potential's cell as it was.", "In our tests the cohesive energies of 22 transition metals missed by 0.4 eV per atom on average, and a compound carries its elements' errors in proportion.", "The states at the Fermi level are averaged over about 0.1 eV.", "A label such as N1 counts that element's sites, in the structure's order.", "The formation energy is relative to bcc Ba, antiferromagnetic δ-Mn (lower in r²SCAN than its usual form) and N₂ molecules.", "Our list of phases has no other structure of this formula, so none was compared.", "r²SCAN can give a metal moments that are too large, or that the real one lacks, and can choose the wrong order."], "caution": "Some of these results are doubtful; see the notes after them.", "values": {"formation_energy_eV_per_atom": -0.817, "energy_above_hull_meV_per_atom": 0, "cohesive_energy_eV_per_atom": 4.53, "band_gap_eV": 0.0, "states_at_fermi_level_per_eV_per_atom": 0.31, "unenhanced_sommerfeld_coefficient_mJ_per_K2_per_mol_of_atoms": 0.74, "density_g_per_cm3": 5.69, "volume_Å3_per_atom": 16.08, "magnetic_order": "antiferromagnetic", "kind_of_order_is_decided_in_this_method": true, "net_moment_μB_per_formula_unit": 0.0, "dimensions_of_bonding": 3, "is_polar": false, "nearest_neighbours_Å": {"Mn–N": 1.79, "Ba–N": 2.78}, "neighbours": {"Ba": "8 N (6 at 2.78 to 2.99 and 2 at 3.40 Å) and 2 Mn at 3.31 and 3.36 Å [2 more N at 3.62 Å]", "Mn": "4 N (2 at 1.79, 1 at 1.84 and 1 at 1.87 Å) and 1 Mn at 2.44 Å [MnN₄ tetrahedron, angles 98 to 114°]", "N1": "2 Mn at 1.79 Å (144° apart) and 4 Ba (2 at 2.91 and 2 at 3.40 Å)", "N2": "2 Mn at 1.84 and 1.87 Å (82° apart) and 4 Ba (1 at 2.78, 1 at 2.88 and 2 at 2.99 Å)"}, "shortest_distances_of_other_pairs_Å": {"Ba–Ba": 3.69}, "lowest_mixture_of_other_formulas": [{"formula": "Ba2MnN3", "space_group": "Cmce", "share_of_atoms": 0.75, "formation_energy_eV_per_atom": -0.848, "structure_is_by_analogy": true}, {"formula": "MnN", "space_group": "Fm-3m", "share_of_atoms": 0.25, "formation_energy_eV_per_atom": -0.587, "structure_is_from": "the Materials Project"}], "energy_above_that_mixture_meV_per_atom": -34}, "structure": {"cell": {"a": 5.839, "b": 11.382, "c": 7.741}, "sites": [["Ba", "8f", 0, 0.1606, 0.0634], ["Mn", "8f", 0, 0.0529, 0.6371], ["N", "8e", 0.25, 0.3985, 0.25], ["N", "8f", 0, 0.108, 0.4135]], "relaxed_in": "r²SCAN", "before_relaxation": {"source": "a calculated one from the Materials Project", "space_group": "Cmce", "cell": {"a": 5.803, "b": 11.386, "c": 7.748}, "sites": [["Ba", "8f", 0, 0.1576, 0.0596], ["Mn", "8f", 0, 0.0496, 0.6345], ["N", "8e", 0.25, 0.4137, 0.25], ["N", "8f", 0, 0.1099, 0.4151]]}}, "notes_on_the_results": {"notes": ["Through its 8 N, Ba shares faces with 6 Ba and 1 Mn, edges with 3 Mn, and corners with 4 Ba and 7 Mn. Through its 4 N, Mn shares a face with 1 Ba, edges with 3 Ba and 1 Mn, and corners with 7 Ba and 2 Mn (Mn–N–Mn 144°).", "Without a U, r²SCAN may turn an insulating nitride with moments into a metal: in our tests HSE06 opened a gap of over 0.3 eV in 12 of 40 such metals."]}, "run_times": {"relaxation_and_ground_state": ["The learned potential PET-OMat, first guess at the structure, which DFT may not use (16 atoms): 7 s on 4 vCPUs (AMD EPYC).", "r²SCAN single point, 2 runs (16 atoms): 19 s (192 k-points, light settings) and 23 s (45 k-points, spin-polarised) on 4 vCPUs.", "r²SCAN single point, 26 runs (spin-polarised): from 11 s (16 atoms, 160 k-points, light settings) to 71 s (32 atoms, 200 k-points) on 16 vCPUs (AMD EPYC), summing to 9.4 min.", "r²SCAN relaxation, 7 runs (spin-polarised): from 12 s (16 atoms, 72 k-points, 3 steps) to 2.7 min (32 atoms, 80 k-points, 8 steps) on 16 vCPUs (AMD EPYC), summing to 5.9 min.", "r²SCAN single point, 2 runs (16 atoms, spin-polarised, light settings): 26 s (192 k-points) and 26 s (160 k-points) on 16 vCPUs (AMD EPYC).", "r²SCAN single point with band energies (32 atoms, 200 k-points, bands at 84 k-points, spin-polarised): 67 s on 16 vCPUs (AMD EPYC).", "Together these used 4.7 vCPU-hours."]}}